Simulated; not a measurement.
{"material": "amorphous Zn₅₆Ga₂₆Al₁₀In₈ oxide", "family": "amorphous oxide semiconductors", "design": {"base": "Zn", "second": "Al", "second_percent": 10, "third": "Ga", "third_percent": 26, "fourth": "In", "fourth_percent": 8}, "nominal_atomic_percent": {"Al": 4.5, "Ga": 11.71, "In": 3.6, "O": 54.95, "Zn": 25.23}, "method": "One cell of this glass, which learned potentials quenched from the melt and DFT then relaxed. One cell's values scatter about the glass's. Springs kept the hot anions from pairing. So fast a quench leaves more disorder than a real glass has, and the composition may really crystallise or unmix. VASP then calculated the cells in r²SCAN+rVV10 at one k-point, without spin. A cell counts as relaxed if no force is over 0.15 eV/Å. A learned potential proposes how the ions follow a strain or a field, and directions in which it slides are pinned. That can leave one cell's modulus a fifth too high. The moduli are Voigt's averages, an upper bound. Neighbours are counted within 1.32 times the cation's usual distance to its three nearest anions, and their means are over the cations. The mean bond length averages each kind of bond's median. The formation energy is from the elements' crystals and molecules, whose runs had their own cutoff and k-meshes, with no correction. The electrons' responses are plain r²SCAN's. ε∞ is from our DFT code, by perturbation theory on a 3×3×3 mesh, with the cells as VASP had relaxed them. The ions' part of κ is VASP's, with Born charges from a finite field at one k-point. The spectrum is VASP's, of independent electrons on a 3×3×3 mesh, with the empty bands raised by HSE06's shift. Tauc's line is fitted where α is 30,000 to 200,000 per cm, and no gap is given where it ends well below the cells' lowest transitions. The index is at 633 nm, from our DFT code's ε∞, with that spectrum's dispersion.", "check_against_measurements": {"summary": "Against measurements on dense films and bulk glasses of oxides and oxynitrides, this method's mean error, and its root-mean-square error in a change, were: density 1% low and 5% (45 cases); Young's modulus 18% low and 21% (29 cases); index 1% high and 3% (34 cases); dielectric constant κ 3% low and 37% (76 cases); Tauc gap 13% low and 23% (31 cases, and 1 with no value). Over amorphous materials of all sorts, they were 1% high and 2% for 50 bond lengths, and 1% high and 13% for 53 coordination numbers. No formation energy or thermal conductivity was compared. Those cases had ε∞ from VASP's finite field at one k-point, so the index and κ with our DFT code's ε∞ haven't been compared with measurements.", "properties": {"density": {"bar": "met", "least_change_taken_as_resolved": "12%"}, "Young's modulus": {"bar": "missed, with an error in a change of 21% (23% among films), against a bar of 11% and 64% for predicting no change", "least_change_taken_as_resolved": "26%"}, "refractive index": {"bar": "missed, with an error in a change of 4.1% among films, against a bar of 3.5% and 19% for predicting no change", "least_change_taken_as_resolved": "7%"}, "dielectric constant κ": {"bar": "missed, with an error in a change of 37% (45% among films), against a bar of 15% and 90% for predicting no change", "least_change_taken_as_resolved": "57%"}, "mean bond length": {"bar": "missed, with an error in a change of 2.7% among films, against a bar of 2% and 22% for predicting no change", "least_change_taken_as_resolved": "4%"}, "mean coordination number": {"bar": "missed, with an error in a change of 13% (15% among films), against a bar of 10% and 69% for predicting no change", "least_change_taken_as_resolved": "17%"}}}, "atoms_in_the_cell": {"Al": 4, "Ga": 12, "In": 4, "O": 55, "Zn": 25}, "density_g_per_cm3": 5.402, "youngs_modulus_gpa": 104.029, "mean_coordination": 4.378, "mean_bond_length_angstrom": 1.954, "formation_energy_ev_per_atom": -1.865, "static_dielectric_constant": 12.569, "refractive_index": 2.012, "bulk_modulus_gpa": 109.653, "shear_modulus_gpa": 38.763, "electronic_dielectric_constant": 3.879, "hse06_gap_between_levels_at_gamma_ev": 2.707, "failures": [], "structure_from_the_learned_potential": {"cubic_cell_side_angstrom": 10.669, "positions_angstrom": {"Al": [[1.437, 5.126, 4.329], [6.197, 2.663, 10.206], [10.348, 0.087, 5.136], [3.106, 3.801, 9.406]], "Ga": [[3.967, 6.336, 4.762], [9.559, 4.348, 6.505], [9.384, 2.661, 9.132], [10.244, 0.774, 0.815], [4.056, 8.543, 9.539], [9.54, 8.557, 9.961], [9.383, 6.588, 1.176], [1.987, 0.389, 2.952], [3.743, 3.836, 6.49], [1.349, 6.387, 9.828], [2.462, 6.537, 7.225], [6.49, 4.05, 4.799]], "In": [[3.513, 6.616, 1.714], [4.98, 9.459, 3.536], [7.482, 1.409, 3.222], [7.075, 2.079, 7.033]], "O": [[9.655, 8.384, 1.268], [8.822, 3.041, 3.231], [0.93, 10.471, 1.561], [0.001, 2.471, 1.337], [4.758, 6.971, 10.652], [2.479, 2.335, 8.72], [1.661, 3.881, 3.105], [5.492, 1.023, 9.937], [6.857, 8.04, 5.864], [5.893, 0.145, 2.211], [2.67, 7.51, 8.893], [0.323, 0.222, 6.812], [7.483, 2.824, 8.965], [4.956, 4.828, 5.398], [0.935, 5.817, 8.095], [0.506, 9.359, 9.54], [4.467, 4.833, 2.32], [7.196, 5.357, 3.709], [3.888, 7.377, 6.254], [2.805, 2.372, 5.793], [2.472, 5.149, 5.758], [7.657, 9.085, 10.352], [5.963, 2.339, 4.355], [1.737, 7.196, 0.83], [5.333, 10.343, 5.409], [10.47, 4.868, 4.976], [10.194, 2.911, 7.468], [3.634, 4.911, 8.062], [10.007, 6.697, 10.062], [1.276, 7.964, 6.477], [8.781, 0.325, 1.91], [9.65, 0.954, 9.727], [3.608, 9.532, 0.361], [0.757, 1.094, 4.16], [2.111, 4.727, 10.516], [3.416, 10.031, 8.012], [4.883, 7.349, 3.408], [7.618, 0.175, 7.527], [7.87, 3.64, 5.974], [7.585, 6.149, 1.08], [9.057, 8.514, 8.091], [8.603, 0.497, 4.926], [6.905, 3.035, 1.126], [10.517, 9.159, 4.425], [6.902, 6.157, 8.951], [3.307, 1.468, 2.22], [2.29, 6.602, 3.711], [4.778, 3.702, 10.059], [10.196, 5.318, 2.142], [8.939, 5.88, 7.239], [9.559, 4.092, 10.223], [5.627, 8.661, 8.536], [2.876, 9.636, 3.713], [7.386, 8.831, 3.228], [5.029, 2.351, 7.15]], "Zn": [[3.994, 1.134, 8.458], [1.343, 1.947, 7.115], [7.331, 9.67, 1.453], [5.133, 5.522, 9.219], [1.667, 9.099, 0.455], [6.887, 7.219, 4.112], [1.622, 8.361, 4.577], [6.333, 4.856, 1.819], [7.38, 7.385, 7.536], [4.434, 1.384, 5.408], [8.684, 5.438, 9.174], [6.634, 10.227, 9.103], [3.467, 3.285, 2.552], [0.866, 4.205, 1.168], [9.062, 4.938, 3.658], [0.065, 2.63, 3.333], [9.38, 9.245, 2.952], [7.398, 9.853, 5.684], [4.737, 9.015, 6.779], [10.352, 7.211, 7.278], [6.673, 7.367, 10.523], [4.43, 0.513, 0.913], [1.585, 9.402, 7.845], [9.545, 10.469, 8.063], [8.831, 3.446, 1.247]]}}, "structure_relaxed_by_dft": {"cubic_cell_side_angstrom": 10.64, "positions_angstrom": {"Al": [[1.442, 5.121, 4.306], [6.184, 2.639, 10.178], [10.311, 0.094, 5.142], [3.089, 3.761, 9.391]], "Ga": [[3.965, 6.327, 4.736], [9.552, 4.352, 6.497], [9.357, 2.651, 9.108], [10.227, 0.757, 0.808], [4.041, 8.508, 9.496], [9.512, 8.548, 9.935], [9.379, 6.573, 1.182], [1.988, 0.398, 2.964], [3.74, 3.825, 6.474], [1.321, 6.348, 9.793], [2.44, 6.504, 7.198], [6.48, 4.054, 4.786]], "In": [[3.5, 6.608, 1.698], [4.98, 9.447, 3.519], [7.448, 1.426, 3.19], [7.063, 2.069, 6.983]], "O": [[9.623, 8.377, 1.273], [8.796, 3.043, 3.221], [0.926, 10.418, 1.588], [0.018, 2.457, 1.333], [4.74, 6.928, 10.617], [2.455, 2.29, 8.717], [1.685, 3.858, 3.111], [5.478, 1.004, 9.903], [6.799, 8.02, 5.839], [5.875, 0.166, 2.193], [2.641, 7.468, 8.87], [0.326, 0.212, 6.808], [7.456, 2.802, 8.93], [4.96, 4.834, 5.404], [0.895, 5.772, 8.048], [0.508, 9.362, 9.527], [4.464, 4.84, 2.331], [7.18, 5.357, 3.683], [3.872, 7.362, 6.236], [2.788, 2.361, 5.776], [2.472, 5.134, 5.734], [7.631, 9.059, 10.321], [5.935, 2.345, 4.332], [1.708, 7.155, 0.84], [5.328, 10.333, 5.392], [10.458, 4.88, 4.968], [10.17, 2.889, 7.44], [3.604, 4.882, 8.055], [9.978, 6.686, 10.025], [1.271, 7.943, 6.465], [8.753, 0.333, 1.903], [9.593, 0.938, 9.702], [3.62, 9.46, 0.394], [0.752, 1.098, 4.175], [2.109, 4.709, 10.487], [3.418, 9.976, 8.017], [4.864, 7.346, 3.372], [7.578, 0.168, 7.491], [7.864, 3.64, 5.956], [7.576, 6.136, 1.068], [9.018, 8.496, 8.061], [8.576, 0.527, 4.919], [6.898, 3.016, 1.123], [10.471, 9.13, 4.443], [6.869, 6.108, 8.921], [3.293, 1.47, 2.194], [2.279, 6.598, 3.686], [4.755, 3.659, 10.044], [10.191, 5.296, 2.144], [8.887, 5.89, 7.194], [9.545, 4.092, 10.187], [5.63, 8.612, 8.506], [2.884, 9.623, 3.736], [7.357, 8.845, 3.241], [5.018, 2.352, 7.131]], "Zn": [[3.992, 1.118, 8.422], [1.339, 1.939, 7.097], [7.302, 9.649, 1.443], [5.108, 5.482, 9.204], [1.664, 9.058, 0.47], [6.861, 7.205, 4.083], [1.62, 8.341, 4.569], [6.318, 4.845, 1.798], [7.325, 7.361, 7.515], [4.414, 1.38, 5.389], [8.66, 5.428, 9.134], [6.613, 10.199, 9.071], [3.506, 3.269, 2.574], [0.907, 4.175, 1.191], [9.042, 4.945, 3.661], [0.063, 2.633, 3.339], [9.365, 9.256, 2.947], [7.387, 9.82, 5.648], [4.747, 8.985, 6.743], [10.307, 7.207, 7.233], [6.651, 7.342, 10.481], [4.401, 0.511, 0.89], [1.572, 9.388, 7.826], [9.497, 10.442, 8.035], [8.828, 3.443, 1.241]]}}, "run_times": ["r²SCAN response to a field in our DFT code, 4 runs (100 to 102 atoms): 24 to 34 s each on one H100."]}